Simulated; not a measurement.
{"formula": "Na2BaSnO4", "space_group": "I-42m", "property": "effective masses", "method": {"name": "r²SCAN without spin–orbit coupling or phonons, as the bare bands' conductivity masses, averaged over each edge's carriers at 300 K", "program": "The DFT code and BoltzTraP2 26.3.1", "known_error": "In our tests against HSE06 with spin–orbit coupling, r²SCAN's mean masses were 8% off for the electrons of 12 semiconductors and 13% off for the holes of nine, which were mostly too light."}, "notes": ["A carrier's mass is the harmonic mean over directions.", "The distance to the next band is the least at one k-point, among the states within 0.1 eV of the edge.", "The remaining notes are on the crystal's structure and ground state.", "The gap in r²SCAN is typically 20 to 30% too narrow, by our tests."], "structure": {"cell": {"a": 5.915, "c": 7.315}, "sites": [["Na", "4d", 0, 0.5, 0.25], ["Ba", "2a", 0, 0, 0], ["Sn", "2b", 0, 0, 0.5], ["O", "8i", 0.1969, 0.1969, 0.3524]], "relaxed_in": "r²SCAN", "starting_structure": "a calculated one from the Alexandria database"}, "values": {"electron_mass_mₑ": 0.42, "electron_masses_by_direction_mₑ": {"in the ab plane": 0.44, "along c": 0.38}, "electron_density_of_states_mass_mₑ": 0.41, "effective_density_of_conduction_states_at_300_K_per_cm3": 6.6e+18, "conduction_bottom_at": "Γ", "distance_to_the_next_conduction_band_eV": 2.62, "hole_mass_mₑ": 2.7, "hole_masses_by_direction_mₑ": {"in the ab plane": 5.1, "along c": 1.4}, "hole_density_of_states_mass_mₑ": 4.1, "effective_density_of_valence_states_at_300_K_per_cm3": 2.1e+20, "valence_top_at": "Γ", "distance_to_the_next_valence_band_eV": 0.06}, "ground_state": {"method": "r²SCAN", "program": "dft", "energy_above_hull_meV_per_atom": 65, "magnetic_order": "none"}, "run_times": {"this_property": ["r²SCAN single point with band energies, 5 runs (8 atoms, 4×4×4 k-mesh): from 4 s (bands at 1 k-point) to 50 s (bands at 177 k-points) on 4 vCPUs (Intel Xeon), summing to 84 s.", "r²SCAN single point with band energies, 2 runs (8 atoms, 4×4×4 k-mesh, bands at 320 k-points): 10 to 14 s each on 16 vCPUs (Intel Xeon).", "BoltzTraP2, band interpolation and Boltzmann transport (8 atoms, 7 bands, 311 irreducible k-points): 18 s on 4 vCPUs (AMD EPYC).", "Together these used 13 vCPU-minutes."]}}